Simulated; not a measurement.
{"formula": "Ti5S8", "space_group": "C2/m", "property": "orbital make-up of the electronic states", "method": {"name": "r²SCAN, with Löwdin's projections of the states", "program": "our DFT code", "known_error": "In our tests on 61 crystals, our DFT code and VASP agreed within 0.05 eV on a centre and 1 point on a share nine times in ten, but another choice of orbitals often changes a share by 10 to 60% of itself, and typically moves a centre by 0.1 eV, or by 0.3 for an early metal's d and 0.7 for a metal's p."}, "notes": ["Our DFT code projects the states on free atoms' orbitals, made orthogonal by Löwdin's method, and our own script averages over energy, so counts and shares are approximate.", "A shell's centre is the mean energy of the middle 80% of its filled states, over all its element's atoms, and its marks are the means around their 10% and 90% points. Its count includes its share of the bonds, so a formally empty shell has one too.", "Energies are from the Fermi level, and states are counted down to −17 eV. A shell may have gaps between its marks, so its centre is a mean and needn't be a level. Weight in a distant band can pull a mark far out, and the centre too.", "Densities of states are of both spins, and are converged to about 5%, except beside narrow peaks and in dips. Those at the Fermi level are averaged over about 0.1 eV, so beside a steep edge they take in its tail.", "The rest of the states lies in shells that aren't named, such as most elements' outer s, or in no orbital, as between the atoms. Most metals' empty p shells aren't projected on, so their neighbours' counts and shares take in part of that weight."], "caution": "The crystal's structure or ground state is in some doubt; see the notes after the results.", "structure": {"cell": {"a": 11.538, "b": 6.882, "c": 8.232, "beta": 133.81}, "sites": [["Ti", "2a", 0, 0, 0], ["Ti", "4h", 0, 0.2644, 0.5], ["Ti", "4i", 0.2559, 0, 0.0108], ["S", "4i", 0.0352, 0, 0.3304], ["S", "4i", 0.4587, 0, 0.6671], ["S", "8j", 0.2082, 0.2491, 0.1697]], "relaxed_in": "r²SCAN", "starting_structure": "a calculated one from the Materials Project"}, "values": {"filled_shells": {"Ti 3d": {"electrons_per_atom": 2.7, "centre_eV": -3.32, "lower_mark_eV": null, "upper_mark_eV": -0.3}, "S 3p": {"electrons_per_atom": 4.6, "centre_eV": -4.02, "lower_mark_eV": -5.8, "upper_mark_eV": -2.3}}, "states_at_the_fermi_level_per_eV_per_atom": 0.39, "mean_states_per_eV_per_atom_in_ranges_from_the_fermi_level": {"−1.5 to 0 eV": 0.22, "−0.3 to 0 eV": 0.38, "0 to 0.3 eV": 0.76, "0 to 1.5 eV": 1.02}, "shares_at_the_fermi_level_percent": {"Ti 3d": 84, "S 3p": 11, "the rest": 4}, "states_at_the_fermi_level_per_eV_per_atom_of_its_element": {"Ti 3d": 0.87, "S 3p": 0.072}}, "ground_state": {"method": "r²SCAN", "program": "our DFT code", "energy_above_hull_meV_per_atom": 2, "magnetic_order": "antiferromagnetic", "kind_of_order_is_decided_in_this_method": false}, "notes_on_the_results": {"notes": ["Part of Ti 3d lies far down, among the s bands, which pull its lower mark down to −8.2 eV, so that isn't given as a value.", "Within 1.5 eV of the Fermi level the density of states, per eV and atom and averaged over about 0.1 eV, is highest (1.45) at +1.30 eV. Within 1.5 eV of the Fermi level it is lowest (0.009) at −1.10 eV.", "The remaining notes are on the crystal's structure and ground state.", "Learned potentials relaxed some other structures of this formula and put them higher, and DFT didn't calculate them, so one may still be lower.", "The magnetic order is undecided, since the lowest states are too close to rank with confidence. Only some starts reach its moments, and DFT often gives such a metal moments that the real one lacks, so this one's may not be real."]}, "run_times": {"this_property": ["Our DFT code, r²SCAN single point with density of states (26 atoms, 108 k-points, 726-point k-mesh for the density of states, spin-polarised): 2.0 min on 16 vCPUs (AMD EPYC)."]}}